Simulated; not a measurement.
{"formula": "YTiGa", "space_group": "P4/nmm", "property": "magnetic moments under pressure", "method": {"name": "r²SCAN, from cells of slightly less and more volume with the shape and atoms relaxed, at 0 K", "program": "dft", "known_error": "In our tests of r²SCAN on three strongly magnetic metals, the net moment's fall with pressure was within 12% of the measured one in two of them, but three times too small in YFe₂, and in 29 crystals whose d ln m/d ln V was 1 or more, another meta-GGA found no magnetic order in half, and typically differed by a factor of two in the rest."}, "notes": ["The remaining notes are on the crystal's structure and ground state.", "r²SCAN can give a metal moments that are too large, or that the real one lacks, and can choose the wrong order."], "caution": "Some of these results are doubtful; see the notes after them.", "structure": {"origin_choice": 2, "cell": {"a": 4.109, "c": 7.755}, "sites": [["Y", "2c", 0.25, 0.25, 0.3519], ["Ti", "2a", 0.75, 0.25, 0], ["Ga", "2c", 0.25, 0.25, 0.7616]], "relaxed_in": "r²SCAN", "starting_structure": "a calculated one from the Alexandria database"}, "values": {"log_moment_slope_with_log_volume": null, "hydrostatic_bulk_modulus_GPa": null}, "ground_state": {"method": "r²SCAN", "program": "dft", "energy_above_hull_meV_per_atom": 17, "magnetic_order": "ferromagnetic", "kind_of_order_is_decided_in_this_method": false}, "notes_on_the_results": {"notes": ["Under pressure the cell's shape doesn't follow smoothly, so the numbers that follow may be far off, and don't count as results. With 2% less and more volume (steps of 0.02 in ln V), and the shape and atoms relaxed, in the same magnetic order, the pressure changes by +1.77 and −1.24 GPa, which is a bulk modulus of 75.2 GPa. Each 1% of volume changes a by 0.22% and c by 0.55%. The integral of the spin density's size, which is 0.79 μB per atom, changes by −0.78% when squeezed and by −55.07% when stretched. Those make no single slope, as where the spin state changes. The squeezed side alone gives a d ln m/d ln V of 0.39 and the stretched side −27.53, and neither counts as a result.", "Its elastic constants didn't settle whether the structure is mechanically stable, and these results are for it with its symmetry kept.", "The remaining notes are on the crystal's structure and ground state.", "The magnetic order is undecided, since the lowest states are too close to rank with confidence."]}, "run_times": {"this_property": ["r²SCAN relaxation in a fixed cell, 10 runs (6 atoms, 648 k-points, spin-polarised): from 13 s (3 steps) to 94 s (4 steps) on 16 vCPUs, summing to 6.7 min."]}}